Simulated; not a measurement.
{"formula": "Hf2ZrGeO8", "space_group": "I-42m", "property": "large polarons", "method": {"name": "r²SCAN, by Fröhlich's model and Feynman's solution of it, from the band masses, the Born charges and the vibrations at Γ", "program": "dft", "known_error": "In our tests on six simple semiconductors and halides, the electrons' coupling lay within 20% of the value that follows from measurements in five (listed by Devreese, arXiv:cond-mat/0004497) and was half of it in CuCl (whose measured phonon we took from memory), and holes, edges of d or f bands and compounds of Pb, Bi or Po weren't tested."}, "notes": ["Spin–orbit coupling is left out. Where an edge is made of the levels of Hf, other than s levels, it can change that carrier's mass severalfold, and the other values change with the mass.", "Masses are in electron masses, at the polar phonons' energy from each band edge, and α is the Fröhlich coupling. The model leaves out short-range forces, which can trap a carrier whatever its α.", "Here k is in the reciprocal vectors of the cell that is given.", "The remaining notes are on the crystal's structure and ground state.", "The gap in r²SCAN is typically 20 to 30% too narrow, by our tests."], "values": {"electron_frohlich_coupling": 4.89, "electron_polaron_binding_meV": 357, "electron_polaron_mass_m_e": null, "hole_frohlich_coupling": 3.9, "hole_polaron_binding_meV": 279, "hole_polaron_mass_m_e": 7.0, "mean_longitudinal_polar_phonon_meV": 67}, "structure": {"cell": {"a": 4.993, "c": 10.47}, "sites": [["Hf", "4d", 0, 0.5, 0.25], ["Zr", "2a", 0, 0, 0], ["Ge", "2b", 0, 0, 0.5], ["O", "8i", 0.1974, 0.1974, 0.1604], ["O", "8i", 0.2137, 0.2137, 0.4108]], "relaxed_in": "r²SCAN", "starting_structure": "a calculated one, made by putting other elements into a structure from the Materials Project or the Crystallography Open Database and relaxing it with the learned potential PET-OMat"}, "ground_state": {"method": "r²SCAN", "program": "dft", "energy_above_hull_meV_per_atom": 11, "magnetic_order": "none"}, "notes_on_the_results": {"notes": ["ε∞ is 4.61 and ε₀ is 23.3, and 1/ε∞ − 1/ε₀, as a mean over directions, is 0.173. The longitudinal polar modes that screen most lie between 34 and 98 meV.", "Electrons, at a point near k = (0.5, 0, 0): the conductivity mass is 5.2, and α uses ⟨√m⟩² = 3.8. Summed over the polar modes, α is 4.89, and with a mean phonon of 68 meV the length √(ħ/2mω) is 3.8 Å. The polaron is bound by 357 meV, and its mass is 25. With the band's anisotropy, the coupling adds to the polaron's mass, to first order, as α = 5.91 would in a round band. By direction and band, the masses run from about 1.9 to 11 or more, so one mass stands for them only roughly. The polaron's mass counts as no value, since at so strong a coupling it rises steeply with any error in α, and the carrier may trap itself. Another valley at a point near the zone-boundary point k = (0, 0, 1), 0.05 eV further from the gap, is left out.", "Holes, at the zone-boundary point k = (0, 0, 1): the conductivity mass is 2.8, and α uses ⟨√m⟩² = 2.4, over 2 bands. Summed over the polar modes, α is 3.90, and with a mean phonon of 68 meV the length √(ħ/2mω) is 4.9 Å. The polaron is bound by 279 meV, and its mass is 7.0. The bands' mixing, which is left out, would make the polaron heavier. So heavy a carrier, with so short a length, may really be a small polaron, which this model doesn't describe. The band is no ellipsoid, and by a rough estimate its warping could change the polaron's mass by a tenth to a fifth.", "Each band within 0.12 eV of an edge is calculated out to 0.4 Å⁻¹ from it, and interpolated smoothly between the calculated directions. The conductivity mass is from the carriers' mean squared speed in those bands, by Boltzmann's weights. Their kT is set to two fifths of the phonons' energy, so that a parabolic band's current would be carried at that energy.", "For the coupling and the range of masses, a band is taken as a parabola in each direction, which understates α and the polaron's mass where it flattens further out. Where it doesn't reach the phonons' energy, the parabola is fitted where it comes nearest to that, and is rough. In the coupling, a split-off band counts by its Boltzmann factor at 300 K, or is left out if it's over 0.04 eV away and flat in some direction. A polaron's mass is the conductivity mass times the factor that Feynman's whole solution gives for the ellipsoid that best fits its band."]}, "run_times": {"this_property": ["r²SCAN DFPT Γ-point phonons, permittivity and Born charges with their ground state (12 atoms, 75 k-points, further k-points of its own for the field's response): 62 s on 4 vCPUs (Intel Xeon Platinum 8488C).", "r²SCAN single point with band energies, 4 runs (12 atoms, 75 k-points): from 6 s (bands at 3 k-points) to 11 s (bands at 98 k-points) on 4 vCPUs, summing to 32 s.", "Together these used 6.3 vCPU-minutes."]}}